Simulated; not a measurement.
{"formula": "ScAlTeO6", "space_group": "P-31c", "property": "Seebeck coefficient against doping and temperature", "of": {"carriers": "holes"}, "method": {"name": "Boltzmann equation at a constant relaxation time, on r²SCAN's bands with spin–orbit coupling", "program": "The DFT code and BoltzTraP2 26.3.1", "known_error": "In our only tests with gaps over 1 eV in r²SCAN, on three oxides and TiCoSb, whose gaps reach 2.2 eV, it fell short of all 14 measured coefficients, typically by a third. Our checks add no k-points between the lines that a note describes, so a value can occasionally be off by several times what they show, above all where many bands cross near an edge, as in a supercell."}, "notes": ["Each mass is that of one parabolic band with as many holes and the same conductivity or Seebeck coefficient.", "The values without an axis are for grains of all orientations side by side.", "While one sign of carrier conducts, the coefficient depends on how the relaxation time changes with energy, and not on its length. The second set of values has scattering in proportion to the density of states, which in doped crystals missed measurements by more, nearly always falling short, and sometimes had the wrong sign.", "Doping only moves the Fermi level in the static crystal's bands, which is crude at 10²¹ per cm³. Phonon drag and polarons are left out, and whether the crystal can be so doped or so heated isn't calculated.", "The remaining notes are on the crystal's structure and ground state.", "The gap in r²SCAN is typically 20 to 30% too narrow, by our tests."], "caution": "Some of these results are doubtful; see the notes after them.", "structure": {"cell": {"a": 4.957, "c": 9.149}, "sites": [["Sc", "2b", 0, 0, 0], ["Al", "2c", "1/3", "2/3", 0.25], ["Te", "2d", "2/3", "1/3", 0.25], ["O", "12i", 0.0026, 0.355, 0.1361]], "relaxed_in": "r²SCAN", "starting_structure": "a calculated one from the Alexandria database"}, "values": {"net_doping_per_cm3": [1e+18, 1e+19, 1e+20, 1e+21], "seebeck_coefficient_microvolt_per_K": {"300 K": [786, 587, 389, 198], "600 K": [865, 666, 468, 272], "900 K": [902, 704, 505, 308]}, "seebeck_coefficient_with_scattering_by_density_of_states_microvolt_per_K": {"300 K": [744, 546, 347, 152], "600 K": [836, 638, 440, 247], "900 K": [894, 696, 498, 302]}, "seebeck_coefficient_by_axis_microvolt_per_K": {"a": {"300 K": [790, 592, 394, 202], "600 K": [863, 664, 466, 269], "900 K": [899, 701, 502, 304]}, "c": {"300 K": [783, 584, 387, 196], "600 K": [866, 667, 469, 273], "900 K": [904, 705, 507, 309]}}, "conductivity_over_relaxation_time_1e18_per_ohm_m_s": {"300 K": [0.0081, 0.08, 0.8, 7.5], "600 K": [0.0059, 0.059, 0.59, 5.7], "900 K": [0.0049, 0.049, 0.49, 4.8]}, "conductivity_over_relaxation_time_by_axis_1e18_per_ohm_m_s": {"a": {"300 K": [0.0047, 0.047, 0.47, 4.5], "600 K": [0.0035, 0.035, 0.35, 3.3], "900 K": [0.0028, 0.028, 0.28, 2.8]}, "c": {"300 K": [0.015, 0.15, 1.5, 14], "600 K": [0.011, 0.11, 1.1, 10], "900 K": [0.009, 0.09, 0.9, 8.8]}}, "fermi_level_below_the_valence_band_top_eV": {"300 K": [-0.18, -0.12, -0.06, 0.0], "600 K": [-0.42, -0.3, -0.18, -0.05], "900 K": [-0.67, -0.49, -0.31, -0.13]}, "conductivity_mass_in_electron_masses": {"300 K": [3.5, 3.5, 3.5, 3.7], "600 K": [4.8, 4.8, 4.8, 4.9], "900 K": [5.7, 5.7, 5.8, 5.9]}, "seebeck_mass_in_electron_masses": {"300 K": [9.6, 9.6, 9.6, 9.5], "600 K": [8.8, 8.8, 8.8, 8.7], "900 K": [7.9, 7.9, 7.9, 7.8]}, "highest_power_factor_over_relaxation_time_1e10_W_per_m_K2_s": {"300 K": 30, "600 K": 42, "900 K": 45}, "doping_at_that_power_factor_per_cm3": {"300 K": 1e+21, "600 K": 1e+21, "900 K": 1e+21}, "seebeck_coefficient_at_that_power_factor_microvolt_per_K": {"300 K": 198, "600 K": 272, "900 K": 308}, "gap_of_these_bands_eV": 4.01}, "ground_state": {"method": "r²SCAN", "program": "dft", "energy_above_hull_meV_per_atom": 24, "magnetic_order": "none"}, "notes_on_the_results": {"notes": ["The bands have a gap of 4.01 eV, against a gap of 4.00 eV without spin–orbit coupling.", "Within 0.3 eV of their top, the valence bands have maxima at a point near k = (0.27, 0.06, 0.02) (one valley), at Γ (one valley, 0.05 eV lower), at L (3 valleys, 0.11 eV lower) and at a point near k = (0.67, −0.33, 0.38) (2 valleys, 0.14 eV lower). Here k is in the reciprocal axes of the conventional cell. Valleys with a barrier of under 15 meV between them count as one. Where two bands cross, the interpolation can make the crossing look like a valley.", "The sums count the calculated bands' states within 1.2 eV of the band edges, with BoltzTraP2's limit on the Fermi function's argument (fd._FD_XMAX) set to 60. For the second set, our script finds the mean squared velocity at each energy in bins of 0.005 meV, on up to eight randomly shifted k-meshes.", "BoltzTraP2 interpolated the bands from 417 k-points that symmetry leaves distinct, and misses further points near the edges by about 2 meV. The crystal's lattice planes lie up to 9.1 Å apart, so each k-point near a band edge was put on a line of 16 across the zone, at right angles to those planes. As a check, the sums were repeated with lines of half as many, and with a Fourier series that is smoother from one line to the next, each time with other random shifts. That changes the given tables of Seebeck coefficients and conductivities by 3% or less, with a coefficient's size taken as at least 86 μV/K and at most 500.", "The highest power factor is sought among the dopings of 10¹⁷ to 10²¹ per cm³ that give the coefficient the carriers' own sign, and leave the Fermi level within 0.5 eV of the gap. At 300, 600 and 900 K it is still rising at one of those limits."]}, "run_times": {"this_property": ["r²SCAN+SOC single point with band energies, 2 runs (18 atoms, 75 k-points): 18 s (bands at 35 k-points) and 36 s (bands at 166 k-points) on 16 vCPUs.", "r²SCAN+SOC single point with band energies, 2 runs (18 atoms, 75 k-points, bands at 129 k-points): 55 s to 3.3 min each on 16 vCPUs (Intel Xeon).", "BoltzTraP2, band interpolation and Boltzmann transport, 3 runs (18 atoms, 14 bands): from 14 s (213 irreducible k-points) to 23 s (417 irreducible k-points) on 4 vCPUs (AMD EPYC), summing to 58 s.", "BoltzTraP2, band interpolation and search for valleys (18 atoms, 14 bands, 165 irreducible k-points): 2 s on 4 vCPUs (AMD EPYC).", "Together these used 86 vCPU-minutes."]}}